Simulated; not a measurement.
{"formula": "Ni6Cu5Al", "space_group": "Immm", "property": "altermagnetism and spin splitting", "method": {"name": "r²SCAN", "program": "dft", "known_error": "Its classing of a given order agreed with a second analysis for all 137 antiferromagnets in our tests, so it is as sure as the calculated order and structure."}, "caution": "The crystal's structure or ground state is in some doubt; see the notes after the results.", "values": {"is_altermagnet": false, "largest_spin_moment_within_a_sphere_μB": 0.13}, "structure": {"cell": {"a": 3.582, "b": 6.876, "c": 10.71}, "sites": [["Ni", "4g", 0, 0.2526, 0], ["Ni", "8l", 0, 0.2485, 0.3335], ["Cu", "2b", 0, 0.5, 0.5], ["Cu", "4i", 0, 0, 0.1654], ["Cu", "4j", 0.5, 0, 0.3299], ["Al", "2c", 0.5, 0.5, 0]], "relaxed_in": "r²SCAN", "starting_structure": "a calculated one from the Alexandria database"}, "ground_state": {"method": "r²SCAN", "program": "dft", "energy_above_hull_meV_per_atom": 67, "magnetic_order": "antiferromagnetic", "kind_of_order_is_decided_in_this_method": false}, "notes_on_the_results": {"notes": ["In the calculated order, spins are opposed in all of the Ni2–Ni2 pairs at 2.53 Å and in none of the Ni1–Ni1 pairs at 3.40 Å. An element's sites are numbered as they come in the structure. The real crystal's pattern can be another.", "It isn't an altermagnet, since a translation takes one spin's atoms to the other's, which makes the two spins' bands the same at every k-point. None of the orders that were searched is one.", "The remaining notes are on the crystal's structure and ground state.", "The magnetic order is undecided, since the lowest states are too close to rank with confidence. DFT often gives a metal weak moments that the real one lacks, so this one's may not be real."]}}